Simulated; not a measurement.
{"formula": "Y2NiPtC", "space_group": "P4/mmm", "property": "Bader charges", "method": {"name": "r²SCAN, with Bader's analysis of the density", "program": "our DFT code", "known_error": "In our tests on over 100 crystals, our DFT code's and VASP's mean charges of an element differed by 0.01 e in the median, and by about 0.3 e at most, in perchlorates, where our DFT code's match a calculation with all the electrons."}, "notes": ["A Bader charge is not an oxidation state: in a salt it's usually smaller, and in an alloy it also counts how the atoms share the space.", "Our own script averages the atoms' charges, and gives any maximum of the density on a bond between two like atoms of a non-metal or metalloid to those atoms.", "Electrons between the atoms, as in an electride, count as an atom's unless the density has a maximum there.", "The values leave out spin–orbit coupling."], "values": {"mean_charges_e": {"Y": 1.79, "Ni": -0.14, "Pt": -1.82, "C": -1.62}, "mean_basin_volumes_Å3": {"Y": 14.5, "Ni": 15.5, "Pt": 30.5, "C": 13.2}}, "structure": {"cell": {"a": 4.954, "c": 3.597}, "sites": [["Y", "2e", 0, 0.5, 0.5], ["Ni", "1a", 0, 0, 0], ["Pt", "1c", 0.5, 0.5, 0], ["C", "1b", 0, 0, 0.5]], "relaxed_in": "r²SCAN", "starting_structure": "a calculated one from the Alexandria database"}, "ground_state": {"method": "r²SCAN", "program": "our DFT code", "energy_above_hull_meV_per_atom": 82, "magnetic_order": "none"}, "run_times": {"this_property": ["Our DFT code, r²SCAN single point with Bader charges (5 atoms, 980 k-points): 24 s on 4 vCPUs (Intel Xeon)."]}}